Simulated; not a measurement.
{"formula": "Cu2ZnSiS4", "space_group": "Pc", "property": "relaxed structure and formation energy", "method": {"name": "r²SCAN", "program": "dft", "known_error": "On compounds other than oxides and halides in our tests, it missed measured formation enthalpies by 0.06 eV per atom and volumes by 1.6% on average. Its competing phases and elements may have used any of our builds. Put on one zero, their energies agreed within 0.13 meV per atom in nine of ten, but about one magnetic run in fifty ended in another state."}, "notes": ["A learned potential took the relaxation's first steps, and DFT finished it. No distortion of lower symmetry was looked for, except any that an order of spins or orbitals brings, so the crystal may be unstable against one.", "The hull is built from a list of measured and predicted phases of these elements, in the same method. Most of those were relaxed by a learned potential and then loosely by DFT, which in a few left the potential's cell as it was.", "In our tests the cohesive energies of 22 transition metals missed by 0.4 eV per atom on average, and a compound carries its elements' errors in proportion.", "A label such as Cu1 counts that element's sites, in the structure's order.", "The formation energy is relative to fcc Cu, hcp Zn, diamond Si and orthorhombic S₈.", "r²SCAN puts Cu's and Ag's filled d levels too high, so such a compound's gap is typically 0.6 to 1.1 eV too narrow, and can close."], "structure": {"cell": {"a": 6.112, "b": 6.368, "c": 9.575, "beta": 129.64}, "sites": [["Cu", "2a", 0, 0.1542, 0], ["Cu", "2a", 0.2458, 0.329, 0.7508], ["Zn", "2a", 0.747, 0.3254, 0.2467], ["Si", "2a", 0.5033, 0.1732, 0.499], ["S", "2a", 0.1566, 0.175, 0.5034], ["S", "2a", 0.3762, 0.3297, 0.2586], ["S", "2a", 0.6209, 0.1424, 0.9947], ["S", "2a", 0.8625, 0.3263, 0.7397]], "relaxed_in": "r²SCAN", "before_relaxation": {"source": "a calculated one from the Materials Project", "space_group": "Pc", "cell": {"a": 6.1, "b": 6.357, "c": 9.557, "beta": 129.65}, "sites": [["Cu", "2a", 0, 0.153, 0], ["Cu", "2a", 0.2435, 0.3258, 0.7494], ["Zn", "2a", 0.742, 0.3264, 0.2432], ["Si", "2a", 0.4999, 0.174, 0.4967], ["S", "2a", 0.1523, 0.1759, 0.5003], ["S", "2a", 0.373, 0.3313, 0.2565], ["S", "2a", 0.6185, 0.1415, 0.9929], ["S", "2a", 0.8596, 0.3261, 0.7378]]}}, "values": {"formation_energy_eV_per_atom": -0.68, "energy_above_hull_meV_per_atom": 0, "cohesive_energy_eV_per_atom": 3.9, "band_gap_eV": 2.13, "gap_is_direct": true, "least_direct_gap_eV": 2.13, "density_g_per_cm3": 4.04, "volume_Å3_per_atom": 17.94, "magnetic_order": "none", "dimensions_of_bonding": 3, "is_polar": true, "nearest_neighbours_Å": {"Si–S": 2.14, "Cu–S": 2.28, "Zn–S": 2.32}, "neighbours": {"Cu1 and Cu2": "4 S at 2.28 to 2.33 Å [CuS₄ tetrahedron, angles 105 to 113°]", "Zn": "4 S (2 at 2.32 and 2 at 2.34 Å) [ZnS₄ tetrahedron]", "Si": "4 S (1 at 2.14 and 3 at 2.15 Å) [SiS₄ tetrahedron]", "S1, S2, S3 and S4": "1 Si at 2.14 to 2.15 Å, 2 Cu at 2.28 to 2.33 Å and 1 Zn at 2.32 to 2.34 Å"}, "shortest_distances_of_other_pairs_Å": {"Cu–Zn": 3.58, "Cu–Cu": 3.59, "Cu–Si": 3.66, "Zn–Si": 3.66}, "lowest_mixture_of_other_formulas": [{"formula": "Cu5Si2S7", "space_group": "C2", "share_of_atoms": 0.636, "formation_energy_eV_per_atom": -0.55, "structure_is_by_analogy": true}, {"formula": "ZnS", "space_group": "F-43m", "share_of_atoms": 0.25, "formation_energy_eV_per_atom": -0.982, "structure_is_from": "the Materials Project"}, {"formula": "SiS2", "space_group": "Ibam", "share_of_atoms": 0.085, "formation_energy_eV_per_atom": -0.759, "structure_is_from": "the Materials Project"}, {"formula": "Cu4Si", "space_group": "P2_13", "share_of_atoms": 0.028, "formation_energy_eV_per_atom": -0.081, "structure_is_from": "our own calculations"}], "energy_above_that_mixture_meV_per_atom": -17}, "measured": ["Measured on Cu2ZnSiS4 (wurtz-stannite, Pmn21): band gap 2.99 eV (indirect, E perpendicular to c, extrapolated to 0 K).", "Measured on Cu2ZnSiS4 (orthorhombic, wurtzite-derived, Pmn21): band gap 2.94 eV.", "Measured on Cu2ZnSiS4 (orthorhombic wurtz-stannite, Pmn21): density 3.97 g/cm³ (calculated from X-ray cell).", "Measured on Cu2ZnSiS4 (orthorhombic, Pmn21): density 3.94 g/cm³.", "Measured on Cu2ZnSiS4 (α, orthorhombic): density 3.94 g/cm³ (experimental density).", "Measured on Cu2ZnSiS4 (phase not stated): optical gap 3.25 eV (300 K, unpolarized, absorption).", "Measured on Cu2ZnSiS4 (wurtz-stannite, Pmn21): smallest direct gap 3.39 eV (single crystal, E perpendicular to c, extrapolated to 0 K, piezoreflectance).", "Measured on Cu2ZnSiS4 (wurtz-stannite, Pmn21): smallest direct gap 3.48 eV (single crystal, E parallel to c, extrapolated to 0 K, piezoreflectance).", "Measured on Cu2ZnSiS4 (wurtz-stannite, Pmn21): smallest direct gap 3.32 eV (300 K).", "Measured on ZnCu2SiS4 (Pmn21): volume 18.26 Å³/atom (296 K, diffraction)."], "notes_on_the_results": {"notes": ["Through its 4 S, each Cu shares corners with 4 Cu (Cu–S–Cu 103 to 110°), 4 Zn and 4 Si. Through its 4 S, Zn shares corners with 8 Cu and 4 Si. Through its 4 S, Si shares corners with 8 Cu and 4 Zn.", "The Cu₅Si₂S₇ in the mixture lies 8 meV per atom below a measured form, which is in space group Cc (COD 2107232).", "Another structure of this formula, a measured one (COD 2229829) in space group Pmn2_1, lies 2 meV per atom above the crystal, which counts as a tie, and has nearly the same volume.", "The relaxed crystal is itself among the listed phases, one from the Materials Project, and the Materials Project or the COD lists a sample in its space group.", "No moments survive from a start with parallel spins.", "The band gap is direct, at Γ."]}, "run_times": {"relaxation_and_ground_state": ["r²SCAN single point, 2 runs (16 atoms): 32 s (36 k-points, spin-polarised) and 39 s (150 k-points) on 4 vCPUs (Intel Xeon 6975P-C).", "r²SCAN relaxation (16 atoms, 36 k-points, 4 steps): 18 s on 4 vCPUs (AMD EPYC 9R45).", "r²SCAN single point with band energies, 2 runs (16 atoms, 36 k-points): 15 s (bands at 5 k-points) and 36 s (bands at 96 k-points) on 4 vCPUs.", "Together these used 9.3 vCPU-minutes."]}}